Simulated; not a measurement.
{"formula": "Ag2BeSnSe4", "space_group": "I-42m", "property": "point defect", "of": {"defect": "Ag vacancy"}, "method": {"name": "HSE06 supercell at one k-point, with the atoms held where r²SCAN+rVV10 left them after a search in PBEsol, and corrected for its size", "program": "VASP 6.6.1, with our DFT code for the band gap and the permittivities, and pydefect 0.10.1 for the correction"}, "notes": ["A shallow level's depth isn't the hybrid's own, since the model takes its mass and permittivity from the study in r²SCAN.", "The remaining notes are on the crystal's structure and ground state.", "The ground state's two gaps alone don't show whether spin–orbit coupling has inverted the bands.", "r²SCAN+rVV10 puts Cu's and Ag's filled d levels too high, so such a compound's gap is typically 0.6 to 1.1 eV too narrow, and can close."], "caution": "Some of these results are doubtful; see the notes after them.", "structure": {"cell": {"a": 5.52, "c": 12.643}, "sites": [["Ag", "4d", 0, 0.5, 0.25], ["Be", "2a", 0, 0, 0], ["Sn", "2b", 0, 0, 0.5], ["Se", "8i", 0.2254, 0.2254, 0.1116]], "relaxed_in": "r²SCAN+rVV10", "starting_structure": "a calculated one, made by putting other elements into a structure from the Materials Project or the Crystallography Open Database and relaxing it with the learned potential PET-OMat"}, "values": {"host_band_gap_eV": 0.72, "stable_charges": [0, -1], "transition_levels": [{"charges": "0/-1", "above_valence_band_eV": 0.05, "below_conduction_band_eV": 0.67, "kind": "shallow acceptor"}]}, "ground_state": {"method": "r²SCAN+rVV10", "program": "our DFT code", "energy_above_hull_meV_per_atom": 54, "magnetic_order": "none"}, "notes_on_the_results": {"notes": ["Charges from +1 to −1 were calculated, in a supercell of 48 atoms whose images lie 10.8 Å apart. There, at one mean-value k-point, away from Γ, VASP relaxed six defect structures with PBEsol, and then, with r²SCAN+rVV10, the best at each charge that the defect held. A relaxation stops, often at its first step in the second functional, once it is predicted to gain under 4 meV more in the first or 8 meV in the second, and that gain is counted. One that runs out of steps may have up to 50 meV left. The size correction (after Kumagai and Oba) uses a static permittivity of 9.5 to 12.0 by axis, from our DFT code's perturbation theory with r²SCAN. That functional gives this crystal a direct gap of only 0.19 eV, so the permittivity is a rough one, from a coarse k-mesh that avoids the points of high symmetry.", "VASP then ran HSE06 on two of the defect's structures and on the perfect cell, with the atoms held. Those are the states that were stable in r²SCAN or might become so, and the hybrid hasn't tested any other charge. The valence-band top is the perfect cell's highest level, moved by r²SCAN's step from its k-point to the true top, and the gap of 0.7 eV is HSE06's by our DFT code. These values leave out spin–orbit coupling, which narrows the ground state's gap by 0.06 eV.", "As the Fermi level rises through the gap, the defect's charge goes from 0 to −1. (0/−1) is shallow: no deeper state of its hole was found, and a hydrogen-like model with a calculated band mass of 0.46 free-electron masses binds it by roughly 0.05 eV. No positive state was found to be stable in the gap.", "Counting from the valence-band top, the study from r²SCAN+rVV10's energies, in the same gap, has (0/−1) shallow, about 0.05 eV from the valence-band top by a hydrogen-like model.", "At a charge of −1, its 4 nearest Se (at first 2.63 Å away) move about 0.2 Å inwards.", "In HSE06 some of the charge is in a band at a charge of 0, so that state is left out.", "These further numbers aren't settled. A state at a charge of 0 isn't counted, since some of the charge is in a band. If it is counted, then by HSE06's own states, at 0 and −1, (0/−1) lies 0.17 eV above the valence-band top. The energy of so spread a hole depends on the cell. At its one k-point, the perfect crystal's highest filled level lies 0.08 eV below the valence-band top, and the hole gains up to 0.11 eV by exchange with itself."], "on_the_method": {"known_error": "This sort of defect wasn't checked systematically, but donors' levels deeper than 0.1 eV were 0.3 eV from measured ones on average, and anion vacancies' 0.5 eV."}}, "run_times": {"this_property": ["Our DFT code, r²SCAN single point, 2 runs (8 atoms): 7 s (75 k-points) and 14 s (200 k-points) on 4 vCPUs (AMD EPYC).", "Our DFT code, r²SCAN single point with band energies, 3 runs (8 atoms, 147 k-points): from 9 s (bands at 3 k-points) to 18 s (bands at 70 k-points) on 4 vCPUs (AMD EPYC), summing to 37 s.", "Our DFT code, HSE06 single point with band energies, 2 runs (8 atoms, 75 k-points): 51 s (bands at 1 k-point) and 80 s (bands at 3 k-points) on 16 vCPUs (AMD EPYC).", "Our DFT code, HSE06 single point (8 atoms, 75 k-points): 19 s on 16 vCPUs (AMD EPYC).", "Our DFT code, r²SCAN single point with band energies (8 atoms, 147 k-points, bands at 4 k-points): 10 s on 4 vCPUs (Intel Xeon 6975P-C).", "Our DFT code, r²SCAN DFPT permittivity and Born charges with their ground state (8 atoms, 75 k-points): 32 min on 4 vCPUs (Intel Xeon Platinum 8124M).", "Our DFT code, r²SCAN DFPT Γ-point phonons with their ground state (8 atoms, 75 k-points): 54 min on 4 vCPUs (Intel Xeon 6975P-C).", "pydefect, finite-size charge corrections, 6 runs: 2 to 3 s each on 4 vCPUs (AMD EPYC), summing to 15 s.", "Its runs, timed or not, include those on the perfect crystal, and the semilocal search for the defect's structures."]}}